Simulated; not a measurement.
{"series": "The intrinsic stacking fault on (1 1 1) in zinc-blende SiC, by biaxial strain", "what_changes": "the biaxial strain", "about": "These values are gathered from the members' own records, and the series may have further members that aren't given here. A pair of members is compared in the methods that have both. The methods disagree on it if two put it in opposite orders, each by more than any stated margin, and it's otherwise too close to tell if one is within that margin. Signs are counted likewise. A percentage is null where the mean size is within the margin. Agreement between methods doesn't show that they're right.", "quantities": [{"quantity": "the fault's energy, in mJ/m²", "methods_and_checks": [{"for": ["−2% of biaxial strain", "+2% of biaxial strain"], "about": "r²SCAN relaxed a member in the DFT code, with plane waves and PAW, and any other functional is a single point on that structure, scaled to its own volume but for HSE06 and TASK. The strain lies in the fault's plane, and the crystal is free along the normal. Against measured intrinsic, I2 and single Shockley faults in 20 semiconductors, the median error was 10% (6 mJ/m²) in r²SCAN, 11% in HSE06, 18% in PBEsol and 29% in LDA. r²SCAN missed by a factor of 1.7 to 4.6 in ZnO, where it was low, and in GaN, InN, BeO, ZnS and ZnSe, where it was high. Other stackings' energies weren't checked. The effect of strain or of carriers hasn't been checked against measurements."}, {"for": ["none"], "about": "r²SCAN relaxed a member in the DFT code, with plane waves and PAW, and any other functional is a single point on that structure, scaled to its own volume but for HSE06 and TASK. Against measured intrinsic, I2 and single Shockley faults in 20 semiconductors, the median error was 10% (6 mJ/m²) in r²SCAN, 11% in HSE06, 18% in PBEsol and 29% in LDA. r²SCAN missed by a factor of 1.7 to 4.6 in ZnO, where it was low, and in GaN, InN, BeO, ZnS and ZnSe, where it was high. Other stackings' energies weren't checked."}], "members": [{"member": "−2% of biaxial strain", "r2SCAN": -4.6, "HSE06": -11.9, "PBEsol": -23.2, "LDA": -21.4}, {"member": "none", "r2SCAN": 17.1, "HSE06": 7.5, "PBEsol": -1.9, "LDA": 0.0}, {"member": "+2% of biaxial strain", "r2SCAN": 40.4, "HSE06": 28.3, "PBEsol": 20.3, "LDA": 22.4}], "agreement": {"margin": 2.0, "all methods": {"on_each_member's_sign": {"agree": 2, "disagree": 0, "too_close_to_tell": 1}, "on_each_pair's_order": {"agree": 3, "disagree": 0}}, "HSE06 against r2SCAN": {"on_each_member's_sign": {"agree": 3, "disagree": 0}, "on_each_pair's_order": {"agree": 3, "disagree": 0}, "mean_difference": -9.67, "mean_absolute_difference_as_percent_of_the_mean_size": 46.7, "mean_absolute_difference_in_changes_between_members_as_percent_of_their_mean_size": 10.7}, "PBEsol against r2SCAN": {"on_each_member's_sign": {"agree": 2, "disagree": 0, "too_close_to_tell": 1}, "on_each_pair's_order": {"agree": 3, "disagree": 0}, "mean_difference": -19.2, "mean_absolute_difference_as_percent_of_the_mean_size": 92.9, "mean_absolute_difference_in_changes_between_members_as_percent_of_their_mean_size": 3.3}, "LDA against r2SCAN": {"on_each_member's_sign": {"agree": 2, "disagree": 0, "too_close_to_tell": 1}, "on_each_pair's_order": {"agree": 3, "disagree": 0}, "mean_difference": -17.3, "mean_absolute_difference_as_percent_of_the_mean_size": 83.6, "mean_absolute_difference_in_changes_between_members_as_percent_of_their_mean_size": 2.7}}}, {"quantity": "the narrowing of the gap in the repeated cell, in eV", "methods_and_checks": [{"for": ["−2% of biaxial strain", "+2% of biaxial strain"], "about": "Repeating the fault confines an edge that it doesn't bind, which lessens a narrowing or makes it negative. A lone fault has no such part. r²SCAN relaxed a member in the DFT code, with plane waves and PAW, and any other functional is a single point on that structure, scaled to its own volume but for HSE06 and TASK. Against 12 measured falls of an exciton's energy at stacking faults, HSE06's narrowing had a median error of 23% (0.03 eV). It was within 15% for six of seven faults in 4H-SiC and 78% too large for the (4,1) fault, and 31 to 52% too small in GaN, ZnO and GaAs. Other boundaries' levels weren't checked. Cells half as long again moved five narrowings by 0.02 eV (14%) on average, and more than doubled 3C-SiC's, which is polar. The effect of strain or of carriers hasn't been checked against measurements."}, {"for": ["none"], "about": "Repeating the fault confines an edge that it doesn't bind, which lessens a narrowing or makes it negative. A lone fault has no such part. r²SCAN relaxed a member in the DFT code, with plane waves and PAW, and any other functional is a single point on that structure, scaled to its own volume but for HSE06 and TASK. Against 12 measured falls of an exciton's energy at stacking faults, HSE06's narrowing had a median error of 23% (0.03 eV). It was within 15% for six of seven faults in 4H-SiC and 78% too large for the (4,1) fault, and 31 to 52% too small in GaN, ZnO and GaAs. Other boundaries' levels weren't checked. Cells half as long again moved five narrowings by 0.02 eV (14%) on average, and more than doubled 3C-SiC's, which is polar."}], "members": [{"member": "−2% of biaxial strain", "HSE06": 0.02, "r2SCAN": 0.017, "TASK": 0.025}, {"member": "none", "HSE06": 0.036, "r2SCAN": 0.034, "TASK": 0.043}, {"member": "+2% of biaxial strain", "HSE06": -0.003, "r2SCAN": -0.003, "TASK": 0.003}], "agreement": {"margin": 0.01, "all methods": {"on_each_member's_sign": {"agree": 2, "disagree": 0, "too_close_to_tell": 1}, "on_each_pair's_order": {"agree": 3, "disagree": 0}}, "r2SCAN against HSE06": {"on_each_member's_sign": {"agree": 2, "disagree": 0, "too_close_to_tell": 1}, "on_each_pair's_order": {"agree": 3, "disagree": 0}, "mean_difference": -0.00167, "mean_absolute_difference_as_percent_of_the_mean_size": 8.5, "mean_absolute_difference_in_changes_between_members_as_percent_of_their_mean_size": 7.7}, "TASK against HSE06": {"on_each_member's_sign": {"agree": 2, "disagree": 0, "too_close_to_tell": 1}, "on_each_pair's_order": {"agree": 3, "disagree": 0}, "mean_difference": 0.006, "mean_absolute_difference_as_percent_of_the_mean_size": 30.5, "mean_absolute_difference_in_changes_between_members_as_percent_of_their_mean_size": 5.1}}}]}